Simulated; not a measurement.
{"formula": "La2MoO6", "space_group": "P2_1/c", "property": "effective masses", "method": {"name": "r²SCAN without spin–orbit coupling or phonons, as the bare bands' conductivity masses, averaged over each edge's carriers at 300 K", "program": "The DFT code and BoltzTraP2 26.3.1", "known_error": "We have no test on bands as narrow as its holes', whose masses depend strongly on the functional, and whose real carriers often hop as small polarons, while in our tests the electrons' masses of 12 semiconductors were 8% off HSE06's."}, "notes": ["A carrier's mass is the harmonic mean over directions.", "The distance to the next band is the least at one k-point, among the states within 0.1 eV of the edge.", "Coordinates of k are in the reciprocal axes of the conventional cell.", "The remaining notes are on the crystal's structure and ground state.", "The gap in r²SCAN is typically 20 to 30% too narrow, by our tests."], "caution": "The crystal's structure or ground state is in some doubt; see the notes after the results.", "values": {"electron_mass_mₑ": 2.5, "electron_masses_by_direction_mₑ": {"along b": 2.0, "at 5° from the normal to the bc plane": 2.0, "at 5° from c": 4.7}, "electron_density_of_states_mass_mₑ": 2.4, "effective_density_of_conduction_states_at_300_K_per_cm3": 9.1e+19, "conduction_bottom_at": "Γ", "distance_to_the_next_conduction_band_eV": 0.16, "hole_mass_mₑ": 4.4, "hole_masses_by_direction_mₑ": {"along b": 2.5, "along c": 5.2, "normal to the bc plane": 11}, "hole_density_of_states_mass_mₑ": 7.0, "effective_density_of_valence_states_at_300_K_per_cm3": 4.6e+20, "valence_top_at": "near k = (0, 0.4, 0)", "distance_to_the_next_valence_band_eV": 0.0}, "structure": {"cell": {"a": 5.565, "b": 6.258, "c": 9.153, "beta": 122.11}, "sites": [["La", "4e", 0.2842, 0.0862, 0.7507], ["Mo", "2a", 0, 0, 0], ["O", "4e", 0.094, 0.059, 0.2286], ["O", "4e", 0.2082, 0.7357, 0.0747], ["O", "4e", 0.3372, 0.1481, 0.0482]], "relaxed_in": "r²SCAN", "starting_structure": "a calculated one from the Materials Project"}, "ground_state": {"method": "r²SCAN", "program": "dft", "energy_above_hull_meV_per_atom": 92, "magnetic_order": "none"}, "notes_on_the_results": {"notes": ["The remaining notes are on the crystal's structure and ground state.", "The crystal lies 92 meV per atom above another structure of this formula, one from the Materials Project in space group I4_1/acd."]}, "run_times": {"this_property": ["r²SCAN single point with band energies, 5 runs (18 atoms, 36 k-points): from 11 s (bands at 73 k-points) to 30 s (bands at 320 k-points) on 16 vCPUs (AMD EPYC), summing to 1.8 min.", "r²SCAN single point with band energies (18 atoms, 36 k-points, bands at 1 k-point): 7 s on 4 vCPUs (AMD EPYC).", "BoltzTraP2, band interpolation and Boltzmann transport (18 atoms, 9 bands, 448 irreducible k-points): 9 s on 4 vCPUs (AMD EPYC).", "Together these used 29 vCPU-minutes."]}}